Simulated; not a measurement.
{"formula": "ZnInAsTe", "space_group": "R3m", "property": "electronic permittivity and Born charges", "method": {"name": "HSE06 perturbation theory, with the ions held, on the structure from r²SCAN+rVV10", "program": "dft", "known_error": "In our tests of HSE06 on 19 crystals without moments, the electronic permittivity was typically 2% from the measured one, and at worst 35% too low."}, "notes": ["The structure's stability wasn't tested in HSE06.", "The values leave out spin–orbit coupling.", "The remaining notes are on the crystal's structure and ground state.", "Without spin–orbit coupling, a narrow gap in r²SCAN+rVV10 of a compound of Sb, Te, Hg or Tl can be too wide as well as too narrow.", "With spin–orbit coupling a gap in r²SCAN+rVV10 is usually too narrow, so it needn't be nearer the real one than the gap without."], "caution": "Some of these results are doubtful; see the notes after them.", "structure": {"cell": {"a": 4.302, "c": 21.1}, "sites": [["Zn", "3a", 0, 0, 0], ["In", "3a", 0, 0, 0.4875], ["As", "3a", 0, 0, 0.1148], ["Te", "3a", 0, 0, 0.6226]], "relaxed_in": "r²SCAN+rVV10", "starting_structure": "a calculated one, made by putting other elements into a structure from the Materials Project or the Crystallography Open Database and relaxing it with the learned potential PET-OMat"}, "values": {"electronic_permittivity": null, "refractive_index": null, "principal_refractive_indices": null, "birefringence": null, "reflectance_below_the_gap": null, "electronic_polarisability_Å3_per_formula_unit": null, "electronic_permittivity_tensor": null, "born_charges_e": null}, "ground_state": {"method": "r²SCAN+rVV10", "program": "dft", "energy_above_hull_meV_per_atom": 10, "magnetic_order": "none"}, "notes_on_the_results": {"notes": ["The numbers that follow are only as calculated, and are too unsure to count as results. The response to a field didn't converge with the k-points of our usual mesh, nor with those of a finer one.", "Electronic permittivity ε∞, with the ions held: 9.17 in the plane of a and b and 8.98 along c, with a mean of 9.11. Well below the gap and above the vibrations, the mean gives a refractive index of 3.018, and the birefringence is 0.032, with the lower index for a field along c.", "Born charges in e, as means over directions: Zn +1.95, In +2.62, As −2.35, Te −2.22 (principal values −2.56, −2.05 and −2.05).", "Where the gap without exact exchange is narrow or closed, as it is here, HSE06's electronic permittivity can be far off."]}, "run_times": {"this_property": ["HSE06 single point (4 atoms, 64 k-points): 15 s on 16 vCPUs (AMD EPYC).", "HSE06 DFPT permittivity and Born charges with their ground state, 2 runs (4 atoms): 4.6 min (64 k-points) and 7.4 min (256 k-points) on 16 vCPUs (AMD EPYC).", "Together these used 3.3 vCPU-hours."]}}